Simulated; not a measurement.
{"formula": "Pd8Zn2In", "space_group": "Immm", "property": "electric field gradients and quadrupole couplings", "method": {"name": "r²SCAN", "program": "our DFT code", "known_error": "In our tests on 74 crystals, 83 quadrupole couplings of various elements lay typically 10% from the measured ones, and within 25% four times in five, though small ones can be far off."}, "notes": ["The gradients are for atoms at rest. Vzz is the tensor's principal value of largest size. A coupling is the size of eQVzz/h, for the isotope's tabulated quadrupole moment Q (Stone, IAEA, INDC(NDS)-0833, 2021). A site's number counts its element's sites in the structure's order.", "Spin–orbit coupling is left out, which can move the gradients at and beside In. In our tests it moved some heavy elements' by next to nothing, and Bi's in Bi₂Se₃ by over half."], "caution": "Some of these results are doubtful; see the notes after them.", "values": {"sites": {"Pd1": {"Vzz_1e21_V_per_m2": 2.55, "asymmetry": 0.74, "isotope": "105Pd", "quadrupole_coupling_size_MHz": 40.7, "highest_NQR_line_MHz": 11.2}, "Pd2": {"Vzz_1e21_V_per_m2": -3.77, "asymmetry": 0.11, "isotope": "105Pd", "quadrupole_coupling_size_MHz": 60.1, "highest_NQR_line_MHz": 18.0}, "Pd3": {"Vzz_1e21_V_per_m2": -2.33, "asymmetry": 0.7, "isotope": "105Pd", "quadrupole_coupling_size_MHz": 37.2, "highest_NQR_line_MHz": 10.3}, "Zn": {"Vzz_1e21_V_per_m2": -1.35, "asymmetry": 0.48, "isotope": "67Zn", "quadrupole_coupling_size_MHz": 3.99, "highest_NQR_line_MHz": 1.15}, "In": {"Vzz_1e21_V_per_m2": -2.19, "asymmetry": 0.42, "Vzz_axis": "along c", "isotope": "115In", "quadrupole_coupling_size_MHz": 40.8, "highest_NQR_line_MHz": 6.7}}}, "structure": {"cell": {"a": 4.131, "b": 6.757, "c": 12.191}, "sites": [["Pd", "4g", 0, 0.3023, 0], ["Pd", "4i", 0, 0, 0.1522], ["Pd", "8l", 0, 0.2195, 0.3385], ["Zn", "4j", 0.5, 0, 0.3095], ["In", "2b", 0, 0.5, 0.5]], "relaxed_in": "r²SCAN", "starting_structure": "a calculated one from the Alexandria database"}, "ground_state": {"method": "r²SCAN", "program": "our DFT code", "energy_above_hull_meV_per_atom": 75, "magnetic_order": "none"}, "notes_on_the_results": {"notes": ["By Löwdin's projections, In's p orbital along the axis of Vzz holds 0.72 electrons, and the two across it 0.69 each on average. These counts move charge from anions to cations, so they compare only between sites with like neighbours, and to about 0.03 electron. In our tests an imbalance of under 0.2 electron followed the gradient poorly.", "The gradient at Pd1, Pd2 and Pd3 is what is left of large parts that cancel. In our repeats of gradients over 0.3 × 10²¹ V/m² that passed our other checks, our DFT code's and VASP's sizes differed by over a quarter at 3 of 36 sites of Pd and 12 of 55 of Pt.", "At Pd1, Pd2, Pd3 and Zn, a coarser mesh of k-points may change the gradient by up to a quarter, or by 0.04 × 10²¹ V/m² where it is small.", "The remaining notes are on the crystal's structure and ground state.", "Another structure of this formula, one from Alexandria in space group C2/m, lies 50 meV per atom below the crystal."]}, "run_times": {"this_property": ["Our DFT code, r²SCAN single point with electric field gradients (11 atoms, 1,080 k-points): 17 s on 16 vCPUs (Intel Xeon).", "Our DFT code, r²SCAN single point with electric field gradients (11 atoms, 480 k-points): 58 s on 4 vCPUs (Intel Xeon).", "Our DFT code, r²SCAN single point (11 atoms, 480 k-points): 95 s on 4 vCPUs (Intel Xeon).", "Together these used 15 vCPU-minutes."]}}